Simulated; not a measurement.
{"formula": "C2H12N6O8S2Zn", "space_group": "I-42d", "property": "Raman spectrum", "method": {"name": "harmonic modes at Γ, from force constants by displacements in r²SCAN+rVV10, and Born charges and Raman tensors by perturbation theory in r²SCAN, with Placzek's formula for a powder's areas at 532 nm and 300 K, off resonance", "program": "The DFT code, with our own scripts for the modes, their symmetries and their areas", "known_error": "In our tests on 40 insulators, half of 110 measured Raman lines were met within 1.4%, and nine in ten within 7%; none of those crystals had an imaginary mode at Γ."}, "notes": ["Strongest means of largest area. Widths aren't calculated, and a narrow line may stand taller.", "A mode whose frequency is imaginary or zero has no Raman strength.", "Only a few kinds of bond are examined in naming a mode's motion, so it may also stretch others.", "A negative frequency is an imaginary one.", "Stability away from Γ wasn't calculated.", "The remaining notes are on the crystal's structure and ground state.", "The gap in r²SCAN+rVV10 is typically 20 to 30% too narrow, by our tests."], "caution": "Some of these results are doubtful; see the notes after them.", "structure": {"cell": {"a": 9.433, "c": 14.039}, "sites": [["Zn", "4a", 0, 0, 0], ["C", "8d", 0.4871, 0.25, 0.125], ["O", "16e", 0.076, 0.6671, 0.1883], ["O", "16e", 0.1101, 0.1525, 0.1808], ["N", "8d", 0.628, 0.25, 0.125], ["N", "16e", 0.0829, 0.1781, 0.6916], ["H", "16e", 0.0285, 0.1356, 0.7467], ["H", "16e", 0.1897, 0.1802, 0.6937], ["H", "16e", 0.1821, 0.696, 0.5748], ["S", "8d", 0.0226, 0.25, 0.125]], "relaxed_in": "r²SCAN+rVV10", "starting_structure": "a calculated one from the Materials Project"}, "values": {"lines_allowed_by_symmetry": 113, "strongest_line_cm-1": null, "strongest_line_percent_of_area": null, "strongest_line_efficiency_1e-9_per_cm_per_sr": null, "total_efficiency_1e-9_per_cm_per_sr": null, "lines": [{"frequency_cm-1": -25, "symmetry": "E", "area_percent_of_strongest": null, "kinetic_energy_and_motion": "N 44%, O 35%"}, {"frequency_cm-1": -22, "symmetry": "B2", "area_percent_of_strongest": null, "kinetic_energy_and_motion": "O 60%, N 26%; turns SO₄ groups"}, {"frequency_cm-1": 29, "symmetry": "B2", "area_percent_of_strongest": null, "kinetic_energy_and_motion": "N 65%, C 17%; shifts CH₆N₃ groups"}, {"frequency_cm-1": 43, "symmetry": "E", "area_percent_of_strongest": null, "kinetic_energy_and_motion": "N 59%, O 18%"}, {"frequency_cm-1": 58, "symmetry": "E", "area_percent_of_strongest": null, "kinetic_energy_and_motion": "O 42%, N 39%"}, {"frequency_cm-1": 67, "symmetry": "E", "area_percent_of_strongest": null, "kinetic_energy_and_motion": "O 50%, N 34%"}, {"frequency_cm-1": 68, "symmetry": "A1", "area_percent_of_strongest": null, "kinetic_energy_and_motion": "O 78%; turns SO₄ groups"}, {"frequency_cm-1": 78, "symmetry": "B1", "area_percent_of_strongest": null, "kinetic_energy_and_motion": "O 80%; turns SO₄ groups"}, {"frequency_cm-1": 80, "symmetry": "B2", "area_percent_of_strongest": null, "kinetic_energy_and_motion": "Zn 46%, N 25%"}, {"frequency_cm-1": 81, "symmetry": "E", "area_percent_of_strongest": null, "kinetic_energy_and_motion": "O 65%"}, {"frequency_cm-1": 95, "symmetry": "B1", "area_percent_of_strongest": null, "kinetic_energy_and_motion": "N 38%, O 29%"}, {"frequency_cm-1": 103, "symmetry": "E", "area_percent_of_strongest": null, "kinetic_energy_and_motion": "N 58%, O 20%; turns CH₆N₃ groups"}, {"frequency_cm-1": 104, "symmetry": "A1", "area_percent_of_strongest": null, "kinetic_energy_and_motion": "N 73%; turns CH₆N₃ groups"}, {"frequency_cm-1": 106, "symmetry": "B1", "area_percent_of_strongest": null, "kinetic_energy_and_motion": "N 72%; turns CH₆N₃ groups"}, {"frequency_cm-1": 109, "symmetry": "E", "area_percent_of_strongest": null, "kinetic_energy_and_motion": "N 55%; shifts CH₆N₃ groups"}, {"frequency_cm-1": 115, "symmetry": "A1", "area_percent_of_strongest": null, "kinetic_energy_and_motion": "O 56%, N 26%"}, {"frequency_cm-1": 116, "symmetry": "B2", "area_percent_of_strongest": null, "kinetic_energy_and_motion": "N 74%; turns CH₆N₃ groups"}, {"frequency_cm-1": 121, "symmetry": "E", "area_percent_of_strongest": null, "kinetic_energy_and_motion": "O 37%, Zn 23%, N 19%"}, {"frequency_cm-1": 122, "symmetry": "E", "area_percent_of_strongest": null, "kinetic_energy_and_motion": "N 54%, O 26%"}, {"frequency_cm-1": 123, "symmetry": "B2", "area_percent_of_strongest": null, "kinetic_energy_and_motion": "N 42%, O 35%"}, {"frequency_cm-1": 129, "symmetry": "A1", "area_percent_of_strongest": null, "kinetic_energy_and_motion": "N 53%, O 17%; shifts CH₆N₃ groups"}, {"frequency_cm-1": 135, "symmetry": "B2", "area_percent_of_strongest": null, "kinetic_energy_and_motion": "O 48%, N 33%"}, {"frequency_cm-1": 142, "symmetry": "E", "area_percent_of_strongest": null, "kinetic_energy_and_motion": "O 57%, N 20%"}, {"frequency_cm-1": 146, "symmetry": "B1", "area_percent_of_strongest": null, "kinetic_energy_and_motion": "N 40%, Zn 21%, O 17%"}, {"frequency_cm-1": 151, "symmetry": "B2", "area_percent_of_strongest": null, "kinetic_energy_and_motion": "O 54%, N 20%, S 16%"}, {"frequency_cm-1": 151, "symmetry": "E", "area_percent_of_strongest": null, "kinetic_energy_and_motion": "N 40%, O 28%; shifts CH₆N₃ groups"}, {"frequency_cm-1": 186, "symmetry": "B1", "area_percent_of_strongest": null, "kinetic_energy_and_motion": "Zn 58%, O 28%"}, {"frequency_cm-1": 219, "symmetry": "E", "area_percent_of_strongest": null, "kinetic_energy_and_motion": "Zn 79%, O 16%"}, {"frequency_cm-1": 275, "symmetry": "E", "area_percent_of_strongest": null, "kinetic_energy_and_motion": "H 81%; bends CH₆N₃ groups"}, {"frequency_cm-1": 334, "symmetry": "B1", "area_percent_of_strongest": null, "kinetic_energy_and_motion": "H 85%; bends CH₆N₃ groups"}, {"frequency_cm-1": 369, "symmetry": "B2", "area_percent_of_strongest": null, "kinetic_energy_and_motion": "O 73%; stretches Zn–O"}, {"frequency_cm-1": 387, "symmetry": "E", "area_percent_of_strongest": null, "kinetic_energy_and_motion": "H 67%, O 22%; bends CH₆N₃ groups"}, {"frequency_cm-1": 402, "symmetry": "A1", "area_percent_of_strongest": null, "kinetic_energy_and_motion": "H 77%, O 20%; bends CH₆N₃ groups"}, {"frequency_cm-1": 417, "symmetry": "B2", "area_percent_of_strongest": null, "kinetic_energy_and_motion": "H 80%; bends CH₆N₃ groups"}, {"frequency_cm-1": 417, "symmetry": "E", "area_percent_of_strongest": null, "kinetic_energy_and_motion": "O 70%, H 20%; bends SO₄ groups"}, {"frequency_cm-1": 417, "symmetry": "A1", "area_percent_of_strongest": null, "kinetic_energy_and_motion": "O 82%, H 18%; bends SO₄ groups"}, {"frequency_cm-1": 425, "symmetry": "E", "area_percent_of_strongest": null, "kinetic_energy_and_motion": "O 48%, H 36%"}, {"frequency_cm-1": 430, "symmetry": "E", "area_percent_of_strongest": null, "kinetic_energy_and_motion": "H 60%, O 26%; bends CH₆N₃ groups"}, {"frequency_cm-1": 430, "symmetry": "B1", "area_percent_of_strongest": null, "kinetic_energy_and_motion": "O 87%; bends SO₄ groups"}, {"frequency_cm-1": 489, "symmetry": "B2", "area_percent_of_strongest": null, "kinetic_energy_and_motion": "H 82%, N 15%; bends CH₆N₃ groups"}, {"frequency_cm-1": 490, "symmetry": "E", "area_percent_of_strongest": null, "kinetic_energy_and_motion": "O 69%; bends SO₄ groups"}, {"frequency_cm-1": 490, "symmetry": "B1", "area_percent_of_strongest": null, "kinetic_energy_and_motion": "O 76%; bends SO₄ groups"}, {"frequency_cm-1": 502, "symmetry": "A1", "area_percent_of_strongest": null, "kinetic_energy_and_motion": "O 80%; bends SO₄ groups"}, {"frequency_cm-1": 508, "symmetry": "E", "area_percent_of_strongest": null, "kinetic_energy_and_motion": "N 47%, H 42%; bends CH₆N₃ groups"}, {"frequency_cm-1": 509, "symmetry": "A1", "area_percent_of_strongest": null, "kinetic_energy_and_motion": "N 44%, H 35%; bends CH₆N₃ groups"}, {"frequency_cm-1": 515, "symmetry": "B2", "area_percent_of_strongest": null, "kinetic_energy_and_motion": "H 50%, N 40%; bends CH₆N₃ groups"}, {"frequency_cm-1": 520, "symmetry": "E", "area_percent_of_strongest": null, "kinetic_energy_and_motion": "H 35%, N 34%, O 23%; bends CH₆N₃ groups"}, {"frequency_cm-1": 522, "symmetry": "B1", "area_percent_of_strongest": null, "kinetic_energy_and_motion": "H 64%, N 25%; bends CH₆N₃ groups"}, {"frequency_cm-1": 524, "symmetry": "A1", "area_percent_of_strongest": null, "kinetic_energy_and_motion": "H 97%; bends CH₆N₃ groups"}, {"frequency_cm-1": 533, "symmetry": "B1", "area_percent_of_strongest": null, "kinetic_energy_and_motion": "H 60%, N 20%, O 16%; bends CH₆N₃ groups"}, {"frequency_cm-1": 538, "symmetry": "E", "area_percent_of_strongest": null, "kinetic_energy_and_motion": "H 78%, N 18%; bends CH₆N₃ groups"}, {"frequency_cm-1": 584, "symmetry": "E", "area_percent_of_strongest": null, "kinetic_energy_and_motion": "O 73%, S 24%; bends SO₄ groups"}, {"frequency_cm-1": 586, "symmetry": "B2", "area_percent_of_strongest": null, "kinetic_energy_and_motion": "O 72%, S 24%; bends SO₄ groups"}, {"frequency_cm-1": 603, "symmetry": "E", "area_percent_of_strongest": null, "kinetic_energy_and_motion": "O 76%, S 22%; bends SO₄ groups"}, {"frequency_cm-1": 613, "symmetry": "B2", "area_percent_of_strongest": null, "kinetic_energy_and_motion": "O 80%, S 19%; bends SO₄ groups"}, {"frequency_cm-1": 646, "symmetry": "E", "area_percent_of_strongest": null, "kinetic_energy_and_motion": "H 97%; bends CH₆N₃ groups"}, {"frequency_cm-1": 671, "symmetry": "A1", "area_percent_of_strongest": null, "kinetic_energy_and_motion": "O 79%, S 20%; bends SO₄ groups"}, {"frequency_cm-1": 675, "symmetry": "B1", "area_percent_of_strongest": null, "kinetic_energy_and_motion": "O 82%, S 16%; bends SO₄ groups"}, {"frequency_cm-1": 683, "symmetry": "E", "area_percent_of_strongest": null, "kinetic_energy_and_motion": "O 79%, S 16%; bends SO₄ groups"}, {"frequency_cm-1": 699, "symmetry": "A1", "area_percent_of_strongest": null, "kinetic_energy_and_motion": "H 95%; bends CH₆N₃ groups"}, {"frequency_cm-1": 721, "symmetry": "B2", "area_percent_of_strongest": null, "kinetic_energy_and_motion": "H 50%, C 40%; bends CH₆N₃ groups"}, {"frequency_cm-1": 725, "symmetry": "E", "area_percent_of_strongest": null, "kinetic_energy_and_motion": "C 49%, H 40%; bends CH₆N₃ groups"}, {"frequency_cm-1": 735, "symmetry": "B2", "area_percent_of_strongest": null, "kinetic_energy_and_motion": "H 55%, C 39%; bends CH₆N₃ groups"}, {"frequency_cm-1": 738, "symmetry": "E", "area_percent_of_strongest": null, "kinetic_energy_and_motion": "H 67%, C 28%; bends CH₆N₃ groups"}, {"frequency_cm-1": 752, "symmetry": "B1", "area_percent_of_strongest": null, "kinetic_energy_and_motion": "H 97%; bends CH₆N₃ groups"}, {"frequency_cm-1": 971, "symmetry": "B1", "area_percent_of_strongest": null, "kinetic_energy_and_motion": "O 96%; stretches S–O"}, {"frequency_cm-1": 974, "symmetry": "E", "area_percent_of_strongest": null, "kinetic_energy_and_motion": "O 94%; stretches S–O"}, {"frequency_cm-1": 979, "symmetry": "A1", "area_percent_of_strongest": null, "kinetic_energy_and_motion": "O 97%; stretches S–O symmetrically"}, {"frequency_cm-1": 987, "symmetry": "B2", "area_percent_of_strongest": null, "kinetic_energy_and_motion": "O 53%, S 43%; stretches S–O antisymmetrically"}, {"frequency_cm-1": 1005, "symmetry": "E", "area_percent_of_strongest": null, "kinetic_energy_and_motion": "O 45%, S 32%, H 17%; stretches S–O antisymmetrically"}, {"frequency_cm-1": 1029, "symmetry": "B1", "area_percent_of_strongest": null, "kinetic_energy_and_motion": "N 82%, H 18%; stretches C–N symmetrically"}, {"frequency_cm-1": 1030, "symmetry": "E", "area_percent_of_strongest": null, "kinetic_energy_and_motion": "N 80%, H 19%; stretches C–N symmetrically"}, {"frequency_cm-1": 1033, "symmetry": "A1", "area_percent_of_strongest": null, "kinetic_energy_and_motion": "N 80%, H 17%; stretches C–N symmetrically"}, {"frequency_cm-1": 1034, "symmetry": "B2", "area_percent_of_strongest": null, "kinetic_energy_and_motion": "H 83%, N 17%; bends CH₆N₃ groups"}, {"frequency_cm-1": 1045, "symmetry": "E", "area_percent_of_strongest": null, "kinetic_energy_and_motion": "H 67%; bends CH₆N₃ groups"}, {"frequency_cm-1": 1114, "symmetry": "E", "area_percent_of_strongest": null, "kinetic_energy_and_motion": "H 51%, N 29%; bends CH₆N₃ groups"}, {"frequency_cm-1": 1122, "symmetry": "A1", "area_percent_of_strongest": null, "kinetic_energy_and_motion": "O 33%, H 27%, S 21%"}, {"frequency_cm-1": 1128, "symmetry": "B1", "area_percent_of_strongest": null, "kinetic_energy_and_motion": "O 53%, S 35%; stretches S–O antisymmetrically"}, {"frequency_cm-1": 1129, "symmetry": "B2", "area_percent_of_strongest": null, "kinetic_energy_and_motion": "H 61%, N 33%; bends CH₆N₃ groups"}, {"frequency_cm-1": 1137, "symmetry": "E", "area_percent_of_strongest": null, "kinetic_energy_and_motion": "O 34%, H 27%, S 23%; stretches S–O antisymmetrically"}, {"frequency_cm-1": 1141, "symmetry": "B1", "area_percent_of_strongest": null, "kinetic_energy_and_motion": "H 55%, N 32%; bends CH₆N₃ groups"}, {"frequency_cm-1": 1145, "symmetry": "E", "area_percent_of_strongest": null, "kinetic_energy_and_motion": "H 45%, N 25%, O 17%; bends CH₆N₃ groups"}, {"frequency_cm-1": 1154, "symmetry": "A1", "area_percent_of_strongest": null, "kinetic_energy_and_motion": "H 35%, O 26%, N 21%"}, {"frequency_cm-1": 1191, "symmetry": "E", "area_percent_of_strongest": null, "kinetic_energy_and_motion": "O 54%, S 43%; stretches S–O antisymmetrically"}, {"frequency_cm-1": 1208, "symmetry": "B2", "area_percent_of_strongest": null, "kinetic_energy_and_motion": "O 54%, S 45%; stretches S–O antisymmetrically"}, {"frequency_cm-1": 1543, "symmetry": "A1", "area_percent_of_strongest": null, "kinetic_energy_and_motion": "H 80%, C 18%; bends CH₆N₃ groups"}, {"frequency_cm-1": 1550, "symmetry": "E", "area_percent_of_strongest": null, "kinetic_energy_and_motion": "H 81%, C 17%; bends CH₆N₃ groups"}, {"frequency_cm-1": 1566, "symmetry": "B1", "area_percent_of_strongest": null, "kinetic_energy_and_motion": "H 76%, C 22%; bends CH₆N₃ groups"}, {"frequency_cm-1": 1572, "symmetry": "B2", "area_percent_of_strongest": null, "kinetic_energy_and_motion": "H 82%, C 16%; bends CH₆N₃ groups"}, {"frequency_cm-1": 1584, "symmetry": "E", "area_percent_of_strongest": null, "kinetic_energy_and_motion": "H 72%, C 26%; bends CH₆N₃ groups"}, {"frequency_cm-1": 1632, "symmetry": "B1", "area_percent_of_strongest": null, "kinetic_energy_and_motion": "H 85%; bends CH₆N₃ groups"}, {"frequency_cm-1": 1643, "symmetry": "E", "area_percent_of_strongest": null, "kinetic_energy_and_motion": "H 66%, N 18%, C 15%; bends CH₆N₃ groups"}, {"frequency_cm-1": 1657, "symmetry": "A1", "area_percent_of_strongest": null, "kinetic_energy_and_motion": "H 77%; bends CH₆N₃ groups"}, {"frequency_cm-1": 1666, "symmetry": "A1", "area_percent_of_strongest": null, "kinetic_energy_and_motion": "C 43%, H 31%, N 26%; stretches C–N antisymmetrically"}, {"frequency_cm-1": 1670, "symmetry": "E", "area_percent_of_strongest": null, "kinetic_energy_and_motion": "H 43%, C 32%, N 24%; stretches C–N antisymmetrically"}, {"frequency_cm-1": 1681, "symmetry": "B2", "area_percent_of_strongest": null, "kinetic_energy_and_motion": "C 52%, N 29%, H 18%; stretches C–N antisymmetrically"}, {"frequency_cm-1": 1697, "symmetry": "E", "area_percent_of_strongest": null, "kinetic_energy_and_motion": "C 45%, N 28%, H 26%; stretches C–N antisymmetrically"}, {"frequency_cm-1": 1699, "symmetry": "B1", "area_percent_of_strongest": null, "kinetic_energy_and_motion": "C 44%, N 28%, H 28%; stretches C–N antisymmetrically"}, {"frequency_cm-1": 3497, "symmetry": "E", "area_percent_of_strongest": null, "kinetic_energy_and_motion": "H 96%; stretches N–H symmetrically"}, {"frequency_cm-1": 3499, "symmetry": "B2", "area_percent_of_strongest": null, "kinetic_energy_and_motion": "H 96%; stretches N–H symmetrically"}, {"frequency_cm-1": 3502, "symmetry": "E", "area_percent_of_strongest": null, "kinetic_energy_and_motion": "H 96%; stretches N–H symmetrically"}, {"frequency_cm-1": 3503, "symmetry": "A1", "area_percent_of_strongest": null, "kinetic_energy_and_motion": "H 96%; stretches N–H symmetrically"}, {"frequency_cm-1": 3505, "symmetry": "B1", "area_percent_of_strongest": null, "kinetic_energy_and_motion": "H 96%; stretches N–H symmetrically"}, {"frequency_cm-1": 3532, "symmetry": "E", "area_percent_of_strongest": null, "kinetic_energy_and_motion": "H 96%; stretches N–H symmetrically"}, {"frequency_cm-1": 3532, "symmetry": "B1", "area_percent_of_strongest": null, "kinetic_energy_and_motion": "H 96%; stretches N–H symmetrically"}, {"frequency_cm-1": 3548, "symmetry": "A1", "area_percent_of_strongest": null, "kinetic_energy_and_motion": "H 95%; stretches N–H symmetrically"}, {"frequency_cm-1": 3637, "symmetry": "B2", "area_percent_of_strongest": null, "kinetic_energy_and_motion": "H 90%; stretches N–H antisymmetrically"}, {"frequency_cm-1": 3637, "symmetry": "E", "area_percent_of_strongest": null, "kinetic_energy_and_motion": "H 90%; stretches N–H antisymmetrically"}, {"frequency_cm-1": 3645, "symmetry": "E", "area_percent_of_strongest": null, "kinetic_energy_and_motion": "H 91%; stretches N–H antisymmetrically"}, {"frequency_cm-1": 3647, "symmetry": "A1", "area_percent_of_strongest": null, "kinetic_energy_and_motion": "H 91%; stretches N–H antisymmetrically"}, {"frequency_cm-1": 3649, "symmetry": "B2", "area_percent_of_strongest": null, "kinetic_energy_and_motion": "H 90%; stretches N–H antisymmetrically"}, {"frequency_cm-1": 3654, "symmetry": "E", "area_percent_of_strongest": null, "kinetic_energy_and_motion": "H 91%; stretches N–H antisymmetrically"}, {"frequency_cm-1": 3655, "symmetry": "B1", "area_percent_of_strongest": null, "kinetic_energy_and_motion": "H 91%; stretches N–H antisymmetrically"}], "optical_modes_by_where_symmetry_allows_them": {"Raman": "21A1 + 22B1", "Raman and infrared": "24B2 + 46E", "neither Raman nor infrared": "24A2"}, "mean_electronic_permittivity": 2.35}, "ground_state": {"method": "r²SCAN+rVV10", "program": "dft", "energy_above_hull_meV_per_atom": 42, "magnetic_order": "none"}, "notes_on_the_results": {"notes": ["Its lines under 50 cm⁻¹ aren't counted among the strongest, in the shares or in the efficiencies. They lie close to the laser's own line, and their areas go nearly as the inverse square of an unsure frequency. As calculated, and in percent of the strongest line above 50 cm⁻¹, those areas are 7 at 29 and under 1 at 43 cm⁻¹.", "By the unsettled areas, the line of largest area above 50 cm⁻¹, at 3548 cm⁻¹ and of symmetry A1, has an efficiency of 55.2 × 10⁻⁹ per cm and steradian, and 15% of the area of all the transverse lines above 50 cm⁻¹. Together, they have 375 × 10⁻⁹ per cm and steradian.", "The line at 979 cm⁻¹ is 78% as strong as the strongest, so the calculation's error could make them change places.", "No strongest line or area counts as a value, since the structure is unstable as calculated.", "In the vibration at 3548 cm⁻¹, with the largest move of an atom taken as 0.1 Å, the first-order changes of length include +0.04 to +0.10 Å for N–H (1.01 Å long).", "For the three strongest lines above 50 cm⁻¹ by the unsettled areas, the sites with at least 15% of the kinetic energy are: H3 (46%) and H1 (42%) in the A1 line at 3548 cm⁻¹; O1 (69%) and O2 (28%) in the A1 line at 979 cm⁻¹; N2 (73%) in the A1 line at 104 cm⁻¹. An element's sites are numbered in the structure's order.", "An imaginary frequency means that in r²SCAN+rVV10 the crystal would distort along that vibration. Moving the atoms along the vibration at 69i cm⁻¹ would lower the space group to I-4.", "Polar modes are given at their transverse frequencies, with only the Raman area that is scattered within about 15 cm⁻¹ of those. Their longitudinal and oblique waves scatter at other frequencies, up to 3664 cm⁻¹, and are left out of the lines, the total and the shares.", "An imaginary mode, A2 at 69i cm⁻¹, isn't Raman-active, and so isn't among the lines."]}, "run_times": {"this_property": ["r²SCAN+rVV10 finite-difference Γ-point phonons with their ground state (62 atoms, 16 k-points): 11 min on 16 vCPUs (Intel Xeon).", "r²SCAN DFPT permittivity and Born charges with their ground state (62 atoms, 16 k-points, further k-points of its own for the field's response): 35 s on 16 vCPUs (Intel Xeon).", "r²SCAN DFPT Raman tensors and χ⁽²⁾ with their ground state (62 atoms, 2×2×2 k-mesh, further k-points of its own for the field's response): 2.4 min on 16 vCPUs (Intel Xeon).", "Together these used 3.6 vCPU-hours."]}}